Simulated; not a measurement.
{"formula": "Am3SbO7", "space_group": "P-1", "property": "Mössbauer parameters", "of": {"nucleus": "121Sb"}, "method": {"name": "r²SCAN", "program": "dft", "known_error": "In our tests its isomer shifts missed 16 measured ones by 0.5 mm/s on average, and its quadrupole couplings missed 83 measured ones of various elements, three of them Sb's, by 10% in the median."}, "notes": ["The parameters are for atoms at rest. Velocities are for the γ ray of 37.13 keV. The coupling is eQVzz, for the ground level's tabulated quadrupole moment Q of −543 mb (Stone, IAEA, INDC(NDS)-0833, 2021). A site's number counts its element's sites in the structure's order.", "The hyperfine field rests on the calculated magnetic order, leaves out its orbital and dipolar parts, and isn't given as a value. At Sb in Pd₂MnSb it was 15% too large (Phys. Rev. C 13, OSTI 7362589).", "The isomer shift is against InSb, from the density at the nucleus by a straight line that is fitted to the measured shifts of 16 sites. In our tests that line put InSb itself at +0.47 mm/s, and not at zero. How well it ranks similar crystals hasn't been tested.", "Spin–orbit coupling is left out, which can move the gradients at and beside Am and Sb. In our tests it moved some heavy elements' by next to nothing, and Bi's in Bi₂Se₃ by over half.", "The gradients are those of the magnetic state, whose order, uneven filling of the orbitals or slight distortion can give a site a gradient or an asymmetry that the structure's symmetry forbids.", "The remaining notes are on the crystal's structure and ground state.", "Nearly all the compounds of Am from which the hull is built are copies of like elements' compounds, so a missing competing phase is likelier than usual.", "A partly filled 5f shell has several states in r²SCAN, and a calculation can end in one that is up to 0.1 eV per atom above the lowest, with another gap and another ranking of the magnetic orders. In our tests against measurement, r²SCAN bound trivalent americium too weakly, by about 0.8 eV for each Am atom, and tetravalent by 0.4. So it can make americium divalent where it really isn't.", "The ground state's moments on americium are the spins alone, without the orbital moments that spin–orbit coupling brings. In trivalent americium, the usual kind, the orbital moment cancels the spin, so americium may really have no moment.", "r²SCAN puts the filled 5f levels of americium too high and the empty ones too low, so the real gap may be much wider than r²SCAN's, as it was by 1.5 to 2 eV in our tests of three dioxides.", "r²SCAN can choose the wrong magnetic order, or give one to a crystal that really has none."], "structure": {"cell": {"a": 6.61, "b": 6.504, "c": 7.736, "alpha": 72.75, "beta": 89.95, "gamma": 82.11}, "sites": [["Am", "2i", 0.2488, 0.4871, 0.3797], ["Am", "2i", 0.2599, 0.4725, 0.8802], ["Am", "2i", 0.463, 0.9955, 0.2528], ["Sb", "1a", 0, 0, 0], ["Sb", "1b", 0, 0, 0.5], ["O", "2i", 0.073, 0.6717, 0.6054], ["O", "2i", 0.0763, 0.678, 0.0554], ["O", "2i", 0.0869, 0.9431, 0.2651], ["O", "2i", 0.2797, 0.0649, 0.5148], ["O", "2i", 0.282, 0.0643, 0.954], ["O", "2i", 0.4375, 0.3551, 0.1647], ["O", "2i", 0.453, 0.3646, 0.6565]], "relaxed_in": "r²SCAN", "starting_structure": "a guess, made by putting other elements into another crystal's structure, with its cell estimated from like compounds, by learned potentials and a fit to DFT's volumes"}, "values": {"sites": {"Sb1": {"isomer_shift_mm_per_s": 7.29, "quadrupole_coupling_mm_per_s": -5.5, "Vzz_1e21_V_per_m2": 12.5, "asymmetry": 0.52, "Vzz_axis": "along c", "contact_hyperfine_field_T": null}, "Sb2": {"isomer_shift_mm_per_s": 7.2, "quadrupole_coupling_mm_per_s": 5.23, "Vzz_1e21_V_per_m2": -11.9, "asymmetry": 0.58, "Vzz_axis": "towards a neighbouring O", "contact_hyperfine_field_T": null}}, "mean_isomer_shift_mm_per_s": 7.25}, "ground_state": {"method": "r²SCAN", "program": "dft", "energy_above_hull_meV_per_atom": 8, "magnetic_order": "ferromagnetic"}, "notes_on_the_results": {"notes": ["At Sb1 the calculation gives a contact hyperfine field of +60.7 T, counted as positive along the crystal's net spin moment.", "At Sb2 the calculation gives a contact hyperfine field of +67.2 T, counted as positive along the crystal's net spin moment.", "By Löwdin's projections, Sb1's valence shell holds 0.99 s and 1.74 p electrons, of which the p orbital along the axis of Vzz holds 0.57 electrons, and the two across it 0.58 each on average; Sb2's valence shell holds 1.00 s and 1.74 p electrons, of which the p orbital along the axis of Vzz holds 0.58 electrons, and the two across it 0.58 each on average. These counts move charge from anions to cations, so they compare only between sites with like neighbours, and to about 0.03 electron. In our tests an imbalance of under 0.2 electron followed the gradient poorly. In a few test crystals an s electron was worth about −19 mm/s of shift, and a p electron +1.", "The remaining notes are on the crystal's structure and ground state.", "The crystal lies 8 meV per atom above another structure of this formula, one built by analogy with a form of Sm₃SbO₇, in space group Cmcm."]}, "run_times": {"this_property": ["r²SCAN single point with electric field gradients (22 atoms, 144 k-points, spin-polarised): 2.3 min on 16 vCPUs (Intel Xeon).", "r²SCAN single point (22 atoms, 144 k-points, spin-polarised): 1.9 min on 16 vCPUs (AMD EPYC).", "Together these used 68 vCPU-minutes."]}}